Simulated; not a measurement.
{"formula": "SnSeS", "space_group": "P3m1", "property": "point defect", "of": {"defect": "N on Se's site"}, "method": {"name": "r²SCAN+rVV10 supercell at one k-point, searched from several starting structures in PBEsol, corrected for its size, and set against HSE06's band edges", "program": "VASP 6.6.1, with our DFT code for the band edges and the permittivity, and pydefect 0.10.1 for the correction", "known_error": "Twenty-four acceptors' levels were 0.26 eV from measured ones on average, and mostly too deep; formation energies were 0.5 eV off for Schottky and Frenkel pairs, nearly all in halides, and a like calculation of neutral oxygen vacancies was 0.8 eV off."}, "notes": ["Charges from +3 to −1 were calculated, in a supercell of 54 atoms whose images lie 11.2 Å apart. There, at one mean-value k-point, away from Γ, VASP relaxed 15 defect structures with PBEsol, and then, with r²SCAN+rVV10, the best at each charge that the defect held. A relaxation stops, often at its first step in the second functional, once it is predicted to gain under 4 meV more in the first or 8 meV in the second, and that gain is counted. One that runs out of steps may have up to 50 meV left. The size correction (after Kumagai and Oba) uses a static permittivity of 6.7 to 19.0 by axis.", "N₂ is taken as no richer than at 1000 K and 1 bar, and all else is at 0 K.", "The remaining notes are on the crystal's structure and ground state.", "The gap in r²SCAN+rVV10 is typically 20 to 30% too narrow, by our tests.", "With spin–orbit coupling a gap in r²SCAN+rVV10 is usually too narrow, so it needn't be nearer the real one than the gap without."], "structure": {"cell": {"a": 3.744, "c": 6.097}, "sites": [["Sn", "1a", 0, 0, 0], ["Se", "1b", "1/3", "2/3", 0.2611], ["S", "1c", "2/3", "1/3", 0.7624]], "relaxed_in": "r²SCAN+rVV10", "starting_structure": "a calculated one from the Materials Project"}, "values": {"host_band_gap_eV": 1.62, "stable_charges": null, "transition_levels": [{"charges": "+1/0", "above_valence_band_eV": null, "below_conduction_band_eV": null}, {"charges": "0/-1", "above_valence_band_eV": 0.87, "below_conduction_band_eV": 0.75}], "formation_energy_with_fermi_level_at_valence_band_top_eV": {"+1": null, "0": 3.1, "-1": 3.97}, "formation_energy_with_fermi_level_in_mid_gap_eV": 3.1, "growth_for_these_energies": {"favours_the_defect": "most", "chemical_potentials_from_elements_at_0_K_eV": {"N": -1.03, "Se": -0.37}, "in_equilibrium_with": ["the phases into which the crystal would decompose, in its place", "N₂ gas at 1000 K and 1 bar", "solid SnSe₂ from the Materials Project", "solid SnSe from the Materials Project"]}, "unpaired_electrons": {"+1": 0, "0": 1, "-1": 0}, "capture_of_a_carrier": {"charge_before": -1, "captures": "hole", "zero_phonon_line_eV": 0.87, "relaxation_energy_eV": null, "mean_phonon_energy_meV": null, "huang_rhys_factor": null, "classical_barrier_to_nonradiative_capture_eV": null, "emission_peak_if_radiative_eV": null, "emission_width_at_300_K_eV": null}}, "ground_state": {"method": "r²SCAN+rVV10", "program": "our DFT code", "energy_above_hull_meV_per_atom": 14, "magnetic_order": "none"}, "notes_on_the_results": {"notes": ["Aligned by the mean electrostatic potential, HSE06's valence-band top lies 0.24 eV below r²SCAN+rVV10's, and its conduction-band bottom 0.18 eV above r²SCAN+rVV10's, whose gap is 1.20 eV with the supercell's settings. These values leave out spin–orbit coupling, which narrows the ground state's gap by 0.12 eV. Unless it is said below, a deep level stays put while those edges move, so its depth changes by that edge's shift.", "At a charge of −1, it has 3 Sn at 2.12 Å, where Se had 3 Sn at 2.68 Å, and lies 0.8 Å off the site. At a charge of 0, with one unpaired electron and 77% of the atoms' spin on one N, it has 3 Sn at 2.20 Å, where Se had 3 Sn at 2.68 Å, and lies 0.9 Å off the site. At a charge of +3, it has 3 Sn at 2.13 to 2.16 Å, where Se had 3 Sn at 2.68 Å, and lies 0.9 Å off the site, and 2 S atoms have moved 0.9 to 1.0 Å towards the defect's site, and two S have formed a bond of 2.11 Å.", "These energies put the crystal 14 meV per atom above its competing phases of other formulas, which is within the functional's error, so it is taken as level with them, which narrows the chemical potentials' range or fixes them.", "At a charge of −1 the defect can capture a hole from the valence-band top, which frees 0.87 eV. The energy that the atoms then give to phonons is uncertain, since before they move the captured carrier may lie partly in a band, so it isn't given, and nor is what follows from it. Any error in HSE06's gap passes into these energies.", "Where this defect's charge is +2, an atom has left its site, or a carrier lies some way off, so the defect has no clear centre. The size correction's point charge is then put at whichever of several places, among the defect's parts, makes the correction largest. One point charge describes so extended a defect only roughly, so that energy and its levels are less sure.", "The energy at a charge of +3 turns on whether one of its orbitals shifts with a band edge from r²SCAN to HSE06, so neither that nor its levels are settled. The closed shell at a charge of +1 came out unstable beside a stable open one, from whose structure it wasn't started. So a lower form or spin of it may have been missed, and its energy and levels aren't settled. Whether a charge more positive than +1 is stable isn't known, since that turns on an energy that this method can't give.", "Its structure at a charge of +1 isn't described here, and may differ by bonds that are broken or made. Only the nearest neighbours are listed, so longer bonds may be left out.", "Any figure here that rests on the energy at a charge of +3 or +1 may be only rough. The size correction takes the defect for one point charge, which fits at least one of its states there poorly.", "At one or more charges, the potentials at the distant atoms, on which the correction for the supercell's size is aligned, disagree among themselves. So that correction is unusually uncertain there, and the values that it's likeliest to spoil aren't given.", "With two or more holes, this defect may have a lower structure than the search found, since the atoms around it can then bond or move in more ways than were tried. So the values that this is likeliest to change aren't given, and the others are for the structures that were found.", "The remaining notes are on the crystal's structure and ground state.", "Another structure of this formula, one from OQMD in space group Pmn2_1, lies 9 meV per atom below the crystal."]}, "run_times": {"this_property": ["Our DFT code, r²SCAN single point, 2 runs (3 atoms): 6 s (144 k-points) and 11 s (600 k-points) on 4 vCPUs (AMD EPYC).", "Our DFT code, r²SCAN single point with band energies, 3 runs (3 atoms, 144 k-points): from 6 s (bands at 35 k-points) to 8 s (bands at 127 k-points) on 4 vCPUs (AMD EPYC), summing to 20 s.", "Our DFT code, HSE06 single point with band energies (3 atoms, 243 k-points, bands at 5 k-points): 41 s on 16 vCPUs (Intel Xeon).", "Our DFT code, r²SCAN single point with band energies (3 atoms, 288 k-points, bands at 4 k-points): 4 s on 4 vCPUs (Intel Xeon).", "Our DFT code, r²SCAN DFPT Γ-point phonons, permittivity and Born charges with their ground state (3 atoms, 243 k-points, further k-points of its own for the field's response): 44 s on 4 vCPUs (Intel Xeon).", "pydefect, finite-size charge corrections, 17 runs: 2 to 3 s each on 4 vCPUs, summing to 38 s.", "Its runs, timed or not, include those on the perfect crystal, and any on an element, but not those behind its hull of competing phases."]}}